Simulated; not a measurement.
{"formula": "Ba2Sr6RhPt", "space_group": "Fm-3m", "property": "plasma frequency and Fermi velocity", "method": {"name": "r²SCAN", "program": "The DFT code and BoltzTraP2 26.3.1", "known_error": "In our tests on 28 metals, its plasma frequencies missed the measured ones by 13% in the median and were mostly too high, most of all in the magnets Fe and FeSn, at 1.7 and 2.6 times the measured."}, "notes": ["BoltzTraP2 interpolated the bands from 120 irreducible k-points. The sums over the Fermi surface are at 300 K, without spin–orbit coupling. The plasma frequency is Drude's, unscreened. All electrons are taken to have one mean free path λ, which isn't calculated. Correlations that make electrons heavier are left out.", "These are the figures of the magnetic order that is given, and can change much with that order."], "caution": "The crystal's structure or ground state is in some doubt; see the notes after the results.", "structure": {"cell": {"a": 12.152}, "sites": [["Ba", "8c", 0.25, 0.25, 0.25], ["Sr", "24e", 0.2483, 0, 0], ["Rh", "4a", 0, 0, 0], ["Pt", "4b", 0.5, 0.5, 0.5]], "relaxed_in": "r²SCAN", "starting_structure": "a calculated one from the Alexandria database"}, "values": {"plasma_frequency_eV": 2.41, "rms_fermi_velocity_1e5_m_per_s": 3.95, "resistivity_times_mean_free_path_1e-16_ohm_m2": 35.4, "spin_polarisation_of_current_percent": -25}, "ground_state": {"method": "r²SCAN", "program": "dft", "energy_above_hull_meV_per_atom": 51, "magnetic_order": "ferromagnetic"}, "notes_on_the_results": {"notes": ["The mean plasma frequency is 1.47 eV for the majority spin and 1.91 eV for the minority spin, which add in squares. In these sums the two spins have 0.16 and 0.49 states per eV and atom, with root-mean-square velocities of 4.90 and 3.59 × 10⁵ m/s. With one relaxation time, the current's spin polarisation is 25%, in favour of the minority spin.", "The remaining notes are on the crystal's structure and ground state.", "DFT often gives a metal weak moments that the real one lacks, so this one's may not be real."]}, "run_times": {"this_property": ["r²SCAN single point with band energies, 7 runs (10 atoms, 6×6×6 k-mesh, spin-polarised): from 22 s (bands at 29 k-points) to 67 s (bands at 320 k-points) on 16 vCPUs (AMD EPYC), summing to 4.8 min.", "BoltzTraP2, band interpolation and Boltzmann transport, 4 runs (10 atoms): from 3 s (14 bands, 16 irreducible k-points) to 4 s (13 bands, 120 irreducible k-points) on 4 vCPUs (Intel Xeon), summing to 14 s.", "Together these used 77 vCPU-minutes."]}}